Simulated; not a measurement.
{"formula": "CoNi2Cu", "space_group": "Pmmm", "property": "electric field gradients and quadrupole couplings", "method": {"name": "r²SCAN", "program": "our DFT code", "known_error": "In our tests on 74 crystals, none a known magnet or with a U, 83 quadrupole couplings lay typically 10% from the measured ones, but small ones can be far off, and in four salts with nearly degenerate d orbitals Fe's Mössbauer splittings were mostly 1.6 to 3 times too large."}, "notes": ["The gradients are for atoms at rest. Vzz is the tensor's principal value of largest size. A coupling is the size of eQVzz/h, for the isotope's tabulated quadrupole moment Q (Stone, IAEA, INDC(NDS)-0833, 2021).", "The gradient at Ni is less sure than the known error says. In our repeats of gradients over 0.3 × 10²¹ V/m² that passed our other checks, our DFT code's and VASP's sizes differed by over a quarter at 17 of 48 sites of Ni and 12 of 44 of Ir, against 4% of all others.", "The gradients are those of the magnetic state, whose order, uneven filling of the orbitals or slight distortion can give a site a gradient or an asymmetry that the structure's symmetry forbids. Where it makes a site's atoms differ, the largest is given. An NQR line leaves out the hyperfine field of that order, which would split it.", "The remaining notes are on the crystal's structure and ground state.", "r²SCAN puts the magnetic metals Cr, Fe and Co too low in energy beside many of their compounds, so one that has been made can seem unstable, most of all where that element is among its competing phases.", "r²SCAN can give a metal moments that are too large, or that the real one lacks, and can choose the wrong order."], "caution": "Some of these results are doubtful; see the notes after them.", "structure": {"cell": {"a": 2.482, "b": 3.48, "c": 5.001}, "sites": [["Co", "1a", 0, 0, 0], ["Ni", "2t", 0.5, 0.5, 0.2449], ["Cu", "1c", 0, 0, 0.5]], "relaxed_in": "r²SCAN", "starting_structure": "a calculated one from the Alexandria database"}, "values": {"sites": {"Co": {"Vzz_1e21_V_per_m2": 1.73, "asymmetry": 0.42, "isotope": "59Co", "quadrupole_coupling_size_MHz": 17.6, "highest_NQR_line_MHz": 3.7}, "Ni": {"Vzz_1e21_V_per_m2": -1.33, "asymmetry": 0.6, "isotope": "61Ni", "quadrupole_coupling_size_MHz": 5.21, "highest_NQR_line_MHz": 2.76}, "Cu": {"Vzz_1e21_V_per_m2": -0.44, "asymmetry": 0.27, "Vzz_axis": "along b", "isotope": "63Cu", "quadrupole_coupling_size_MHz": 2.32, "highest_NQR_line_MHz": 1.17}}}, "ground_state": {"method": "r²SCAN", "program": "our DFT code", "energy_above_hull_meV_per_atom": 55, "magnetic_order": "ferromagnetic"}, "notes_on_the_results": {"notes": ["By Löwdin's projections, Cu's d orbitals hold 9.74 electrons, and dxy + dx²−y² − (dxz + dyz)/2 − dz² is −0.01, with z along the axis of Vzz. These counts move charge from anions to cations, so they compare only between sites with like neighbours, and to about 0.03 electron. A positive imbalance makes Vzz more positive, but uneven p orbitals, which aren't counted, often outweigh it.", "At Co and Ni, a coarser mesh of k-points may change the gradient by up to a quarter, or by 0.04 × 10²¹ V/m² where it is small.", "The remaining notes are on the crystal's structure and ground state.", "Another structure of this formula, one from Alexandria in space group R-3m, lies 17 meV per atom below the crystal."]}, "run_times": {"this_property": ["Our DFT code, r²SCAN single point with electric field gradients, 2 runs (4 atoms, spin-polarised): 48 s (8,976 k-points) and 5.7 min (22,528 k-points) on 16 vCPUs.", "Our DFT code, r²SCAN single point (4 atoms, 4,788 k-points, spin-polarised): 69 s on 16 vCPUs (Intel Xeon).", "Together these used 2.0 vCPU-hours."]}}